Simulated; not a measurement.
{"formula": "Co2FeF8", "space_group": "Fmm2", "property": "electric field gradients and quadrupole couplings", "method": {"name": "r²SCAN+U (U = 2.3 eV on Co and 2.5 eV on Fe)", "program": "dft", "known_error": "In our tests on 74 crystals, none a known magnet or with a U, 83 quadrupole couplings lay typically 10% from the measured ones, but small ones can be far off, and in four salts with nearly degenerate d orbitals Fe's Mössbauer splittings were mostly 1.6 to 3 times too large."}, "notes": ["The gradients are for atoms at rest. Vzz is the tensor's principal value of largest size. A coupling is the size of eQVzz/h, for the isotope's tabulated quadrupole moment Q (Stone, IAEA, INDC(NDS)-0833, 2021). A site's number counts its element's sites in the structure's order.", "The gradients are those of the magnetic state, whose order, uneven filling of the orbitals or slight distortion can give a site a gradient or an asymmetry that the structure's symmetry forbids. Where it makes a site's atoms differ, the largest is given. An NQR line leaves out the hyperfine field of that order, which would split it.", "The remaining notes are on the crystal's structure and ground state.", "In our tests on five chlorides and bromides, the gap in r²SCAN with a U was up to 1.5 eV too narrow. We have tested no fluoride, whose gap may be several eV too narrow.", "r²SCAN+U can choose the wrong magnetic order, or give one to a crystal that really has none.", "With a U, an order of the d orbitals can distort a crystal far more than it really does."], "caution": "Some of these results are doubtful; see the notes after them.", "values": {"sites": {"Co1": {"Vzz_1e21_V_per_m2": 20.9, "asymmetry": 0.1, "Vzz_axis": "along b", "isotope": "59Co", "quadrupole_coupling_size_MHz": 212, "highest_NQR_line_MHz": 45.4}, "Co2": {"Vzz_1e21_V_per_m2": -6.2, "asymmetry": 0.18, "Vzz_axis": "along a", "isotope": "59Co", "quadrupole_coupling_size_MHz": 63.0, "highest_NQR_line_MHz": 13.5}, "Fe": {"Vzz_1e21_V_per_m2": -2.76, "asymmetry": 0.67}, "F1": {"Vzz_1e21_V_per_m2": 12.2, "asymmetry": 0.35}, "F2": {"Vzz_1e21_V_per_m2": 13.6, "asymmetry": 0.26}, "F3": {"Vzz_1e21_V_per_m2": 8.73, "asymmetry": 0.89}, "F4": {"Vzz_1e21_V_per_m2": 13.5, "asymmetry": 0.03}}}, "structure": {"cell": {"a": 6.49, "b": 6.65, "c": 11.134}, "sites": [["Co", "4a", 0, 0, 0], ["Co", "4a", 0, 0, 0.3407], ["Fe", "4a", 0, 0, 0.6459], ["F", "8c", 0, 0.2098, 0.1235], ["F", "8c", 0, 0.2122, 0.8904], ["F", "8d", 0.1998, 0, 0.5039], ["F", "8d", 0.2332, 0, 0.7466]], "relaxed_in": "r²SCAN+U (U = 2.3 eV on Co and 2.5 eV on Fe)", "starting_structure": "a calculated one from the Open Quantum Materials Database"}, "ground_state": {"method": "r²SCAN+U", "program": "dft", "energy_above_hull_meV_per_atom": 62, "magnetic_order": "antiferromagnetic"}, "notes_on_the_results": {"notes": ["By Löwdin's projections, Co1's d orbitals hold 6.70 electrons, and dxy + dx²−y² − (dxz + dyz)/2 − dz² is +0.76, with z along the axis of Vzz; Co2's d orbitals hold 7.14 electrons, and dxy + dx²−y² − (dxz + dyz)/2 − dz² is −0.21, with z along the axis of Vzz. These counts move charge from anions to cations, so they compare only between sites with like neighbours, and to about 0.03 electron. A positive imbalance makes Vzz more positive, but uneven p orbitals, which aren't counted, often outweigh it.", "Where the asymmetry is near 1, Vzz's sign and axis say little.", "The remaining notes are on the crystal's structure and ground state.", "The crystal's relaxation began in space group I-4 with 11 atoms in the primitive cell, and didn't keep that symmetry.", "The electrons with a U may settle in several states, and this is the lowest that a search found in this cell."]}, "run_times": {"this_property": ["r²SCAN+U single point with electric field gradients (22 atoms, 180 k-points, spin-polarised): 41 s on 16 vCPUs (AMD EPYC).", "r²SCAN+U single point (22 atoms, 180 k-points, spin-polarised): 43 s on 16 vCPUs (AMD EPYC).", "Together these used 22 vCPU-minutes."]}}